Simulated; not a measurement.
{"property": "capture of carriers at a defect's level", "host": "monoclinic HfO₂", "formula": "HfO2", "space_group": "P2_1/c", "defect": "Nb on a site of Hf next to S on a site of O", "symbol": "Nb_Hf–S_O", "level": "(+3/+2)", "lies_on": "site 2 of O's 2 kinds (3 Hf at a mean 2.08 Å in the crystal)", "series": ["Capture at the levels of Nb_Hf–S_O in monoclinic HfO₂", "Capture at the (+3/+2) level of Nb_Hf in monoclinic HfO₂, alone and with a neighbouring defect", "Capture at the (+3/+2) level of S_O in monoclinic HfO₂, alone and with a neighbouring defect"], "method": "Every value is calculated by DFT, and not measured, in our plane-wave PAW DFT code. Each is under its method's name: the screened hybrid HSE06; DD-r²SCAN, which is r²SCAN with a share of 1/ε∞ = 0.22 of unscreened exact exchange; the middle-range hybrid HISS; or plain r²SCAN, whose gap is too narrow. The cell has 144 sites, on r²SCAN's lattice, with one mean-value k-point and smooth cutoffs centred on 510 eV (HSE06 and HISS) and 540 eV (DD-r²SCAN and r²SCAN). Each charge's start came from a search of many sites, shapes and spins in r²SCAN and HSE06, on an earlier build. HSE06 relaxed those starts. To find two states that a downhill path joins, one charge's structure is then given the other charge and relaxed. Each method relaxed both states at those spins, and followed each along the line through the minima, with closed shells kept unpolarised. Lower electronic states were searched for at both minima's structures, and not at the other points. The points take a looser SCF tolerance than the default, which moved a test's energy by under 0.2 meV. Where the carrier leaves its orbital on the defect, the difference of the two curves is extended as a straight line. Levels have Kumagai and Oba's correction (Phys. Rev. B 89, 195205), and count from that method's own band edges. The ions beyond the cell are added, as a second vibration that a point charge displaces, to the relaxation energies, Huang–Rhys factors, light, barriers and cross-sections. Cross-sections follow Alkauskas, Yan and Van de Walle (Phys. Rev. B 90, 075202), on each method's anharmonic curves. All take HSE06's electron–phonon coupling with the bands within 26 meV of the edge, uncorrected for the cell's charge, and a point charge's Sommerfeld factor at HSE06's harmonic mean mass. That analysis is by our own code. There is no spin–orbit coupling, dispersion term, vibrational entropy or narrowing of the gap by vibrations.", "lab_check": {"result": "This kind missed most of the marks that were set before it was compared with measurements. Only its levels passed. The figures are HSE06's, mostly for Si, Ge and GaN, and no gate oxide or silicon nitride was checked.", "levels": "Passed in HSE06 and DD-r²SCAN, and missed in the other two. 55 of 57 were found, and missed by 0.13 eV on average (10% of the gap), and by up to 0.67. DD-r²SCAN's missed by 0.13, HISS's by 0.18 and r²SCAN's by 0.28. Differences within a host missed by 0.14 eV, which is 90% of their mean size, though those over 0.2 eV had the right sign in 93% of pairs. The only three in oxides (Ga₂O₃ and ZnO) were all about 0.4 eV too shallow (34 to 71% of their depth). HSE06's gaps of GaN and AlN are 8% too narrow, and the other hybrids' 5 to 16% too wide. Oxides' gaps may be further off.", "relaxation_energies": "Missed. 20 were too large by 0.17 eV on average (53% of the measured mean), as an offset and not a factor, and the other hybrids' were larger still. In GaN about 0.07 eV of that comes from how the measured ones are defined. Changes within a host were good to 28%, and those over 0.1 eV had the right sign in 96% of pairs. Ten phonon energies were 37% too low, largely as they leave out the ions beyond the cell.", "light": "Missed. All 16 energies were too low, by 0.45 eV on average (17%; DD-r²SCAN's missed by 12% and HISS's by 11%) and by up to 1.3 in ZnO, though changes over 0.2 eV within a host all had the right sign. Ten widths in GaN were within 11% on average, but their order was unreliable.", "cross_sections": "Missed badly. 30 of 44 got a value. The 16 that release under three times their relaxation energy were off by a median factor of 10, and by up to 10⁵. The other 14 were off by a median factor of about 6,000, and by up to 10¹⁰ or more, nearly all too low, as were all 7 at attractive centres.", "barriers": "Missed. The cross-sections' own had a value for only 11, which missed by 0.02 eV on average, or as much as their size. Of the 16 classical barriers on the curves, 8 were under 0.1 eV, and the rest were 0.12 to 2.3 eV. So a high barrier or a small cross-section here doesn't show that the real capture is slow."}, "known_error": "A random sample, of 69 levels of 25 defects, was repeated in HSE06 in a cell about twice as large, at one k-point. In gaps over 2 eV the levels moved by 0.3% of the gap on average, the relaxation energies by 1.5% of their mean and the barriers by 5% of theirs. In narrower gaps those were 1.3%, 7% and 27%, the last mostly in a few cases. Cross-sections typically moved under twofold, but at worst by over 10⁵ (in Ge). By the later, fuller set of those repeats, about one in nine distances between the minima, and one in seven Huang–Rhys factors, moved by 10% or more. Searching 26 crossings in all coordinates changed their barriers by about 20% of their mean, and lowered 5 by over 0.1 eV. In a small cell, VASP's HSE06 repeated 172 sums of the two relaxation energies to 0.3% of their mean in the wider gaps, and to 0.5% in the narrower. In one more it ended in another electronic state, and was 55% higher. A barrier that rests on an extended curve is rough. Searching 61 defects again, with three times the random moves, found a lower state at 7 of their 183 stable charges (4%).", "definitions": "Q is the mass-weighted distance along the straight line from the higher charge's minimum (x = 0) to the lower's (x = 1). A charge's relaxation energy is its energy at the other's structure above its own minimum. Its phonon energy is from the cell's curvature along Q about that minimum, and its Huang–Rhys factor counts the phonons in its relaxation. A barrier on the curves is the least classical energy at which the two states meet, with the carrier at its band's edge. Tunnelling or a crossing off the line can make a real activation energy far lower, and a repulsive centre's field adds to it. Marcus's is (released − λ)²/4λ, for the mean relaxation energy λ, where the two are within twofold. A capture is inverted if it releases more than the final charge's relaxation energy. Light's energies are vertical ones, between the level and that band's edge. They're given where they lie in the gap and both charges keep the carrier on the defect, and don't show that it glows. A width is at half height, for a Gaussian. It takes one vibration along the line for all those in the cell, and so is narrower than they would give wherever soft and stiff ones both take part. A cross-section is for direct capture by many phonons alone, into one final structure, and is the coefficient over √(3kT/m), with the density-of-states mass. It leaves out capture through excited or hydrogen-like states, other vibrations, Auger capture and light, so a real one can be far larger. The carrier is taken to be in its band, though many oxides trap holes by themselves. A host's atom between the sites, with an empty site beside it, has sometimes just swung aside by about 1 Å, with its bonds whole. A small v is a vacancy.", "notes_with_values_in_HSE06_unless_they_name_another_method": ["In this host HSE06 traps a hole with no defect, about 0.11 eV from its band's edge. So a defect binds one only by as much as its level is deeper than that.", "Some of these results are doubtful; see the notes after them."], "band_gap_eV": {"HSE06": 5.72, "DD-r²SCAN": 6.58, "HISS": 6.58, "r²SCAN": 4.59}, "level_above_valence_band_eV": {"HSE06": 2.25, "DD-r²SCAN": 2.59, "HISS": 2.84, "r²SCAN": 1.32}, "distance_between_the_minima_u½Å": {"HSE06": 3.81, "DD-r²SCAN": 3.81, "HISS": 3.78, "r²SCAN": 4.05}, "longest_move_of_an_atom_Å": {"HSE06": 0.37, "DD-r²SCAN": 0.38, "HISS": 0.38, "r²SCAN": 0.4}, "part_of_each_relaxation_energy_from_ions_beyond_the_cell_eV": 0.28, "states": [{"charge": 3, "net_spin_μB": 0, "structure_in_HSE06": "One Nb lies 0.31 Å from a 7-fold site of Hf, with 6 O at 1.89 to 2.26 Å and 1 S at 2.41 Å. One S lies between the sites, with 1 O at 1.67 Å, 1 Nb at 2.41 Å and 2 Hf at 2.56 to 2.63 Å. A 3-fold site of O is empty, 2.33 Å from the Nb and 1.29 Å from the S. Those two atoms are 2.41 Å apart.", "relaxation_energy_eV": {"HSE06": 2.29, "DD-r²SCAN": 2.38, "HISS": 2.61, "r²SCAN": 1.91}, "phonon_energy_meV": {"HSE06": 52, "DD-r²SCAN": 53, "HISS": 56, "r²SCAN": 49}, "Huang_Rhys_factor": {"HSE06": 42.0, "DD-r²SCAN": 43.0, "HISS": 45.0, "r²SCAN": 37.0}}, {"charge": 2, "net_spin_μB": 1, "structure_in_HSE06": "One Nb lies 0.30 Å from a 7-fold site of Hf, with 6 O at 1.91 to 2.20 Å and 1 S at 2.36 Å. One S lies between the sites, with 7 O at 2.28 to 2.91 Å, 1 Nb at 2.36 Å and 3 Hf at 2.48 to 2.92 Å. A 3-fold site of O is empty, 2.34 Å from the Nb and 1.01 Å from the S. Those two atoms are 2.36 Å apart.", "relaxation_energy_eV": {"HSE06": 1.71, "DD-r²SCAN": 1.78, "HISS": 1.7, "r²SCAN": 1.77}, "phonon_energy_meV": {"HSE06": 29, "DD-r²SCAN": 29, "HISS": 30, "r²SCAN": 26}, "Huang_Rhys_factor": {"HSE06": 53.0, "DD-r²SCAN": 55.0, "HISS": 51.0, "r²SCAN": 61.0}}], "electron_capture": {"reaction": "Nb_Hf–S_O(+3) + e⁻ → Nb_Hf–S_O(+2)", "centre": "attractive", "energy_released_eV": {"HSE06": 3.47, "DD-r²SCAN": 3.99, "HISS": 3.74, "r²SCAN": 3.27}, "barrier_rests_on_an_extended_curve_in": "DD-r²SCAN and HISS", "Marcus's_barrier_eV": {"HSE06": 0.27, "DD-r²SCAN": 0.44, "HISS": 0.29, "r²SCAN": 0.28}, "emitted_light_eV": {"HSE06": 1.77, "DD-r²SCAN": 2.21, "HISS": 2.04, "r²SCAN": 1.5}, "its_width_at_0_K_eV": {"HSE06": 0.44, "r²SCAN": 0.46}, "absorbed_light_that_frees_the_carrier_eV": {"DD-r²SCAN": 6.36, "HISS": 6.35}, "doubts_on_the_cross_section": "The coupling along the line is very weak, as it is where symmetry forbids it, so other vibrations, or a band just past the edge, may carry the capture. An attractive centre often captures much faster through its hydrogen-like states.", "direct_multiphonon_cross_section_at_300_K_cm²": {"HSE06": "under 1e-24", "DD-r²SCAN": 1.2e-22, "HISS": 5.9e-21, "r²SCAN": 1.8e-22}, "in_HSE06": {"coupling_eV_per_u½Å": 0.0022, "coupling_taken_at": "Nb_Hf–S_O(+2)", "Sommerfeld_factor_at_300_K": 31.0}}, "hole_capture": {"reaction": "Nb_Hf–S_O(+2) + h⁺ → Nb_Hf–S_O(+3)", "centre": "repulsive", "energy_released_eV": {"HSE06": 2.25, "DD-r²SCAN": 2.59, "HISS": 2.84, "r²SCAN": 1.32}, "barrier_on_the_curves_eV": {"HSE06": 0.0, "DD-r²SCAN": 0.01, "HISS": 0.01, "r²SCAN": 0.08}, "Marcus's_barrier_eV": {"HSE06": 0.01, "DD-r²SCAN": 0.03, "HISS": 0.05, "r²SCAN": 0.04}, "emitted_light_eV": {"DD-r²SCAN": 0.22, "HISS": 0.23}, "absorbed_light_that_frees_the_carrier_eV": {"HSE06": 3.95, "DD-r²SCAN": 4.38, "HISS": 4.53, "r²SCAN": 3.09}, "doubts_on_the_cross_section": "The coupling along the line is very weak, as it is where symmetry forbids it, so other vibrations, or a band just past the edge, may carry the capture. A point charge overstates the repulsion of so heavy or weakly screened a carrier.", "direct_multiphonon_cross_section_at_300_K_cm²": {"HSE06": 3.6e-22, "DD-r²SCAN": 3.1e-22, "HISS": 2.8e-22, "r²SCAN": 1.9e-23}, "its_range_among_the_hybrids_in_decades": 0.1, "in_HSE06": {"coupling_eV_per_u½Å": 0.0011, "coupling_taken_at": "Nb_Hf–S_O(+3)", "Sommerfeld_factor_at_300_K": 6.9e-06, "coefficient_at_300_K_cm³_per_s": 2.4e-15, "cross_section_cm²": {"150 K": 1.2e-23, "450 K": 1.6e-21}, "its_activation_energy_near_300_K_eV": 0.11}}, "agreement_between_methods": {"the_level_lies": {"in the gap's lower half": "HSE06, DD-r²SCAN, HISS and r²SCAN"}, "the_lower_barrier_on_the_curves_is": {"the hole's": "HSE06, DD-r²SCAN, HISS and r²SCAN"}, "the_electron's_capture_is": {"inverted": "HSE06, DD-r²SCAN, HISS and r²SCAN"}, "the_hole's_capture_is": {"not inverted": "HSE06 and r²SCAN", "inverted": "DD-r²SCAN and HISS"}, "range_of_λ_among_the_hybrids_as_percent_of_its_mean": 8}, "atoms_in_HSE06": {"orbital_that_takes_the_carrier": "By Löwdin's projections at x = 0.5 and one k-point, which can make like atoms differ, it has 42% on S1 (mostly p), 25% on O1 (mostly p) and 6% on Nb1 (mostly d), and 1% on the half of the atoms that is furthest from the defect.", "bonds_and_near_distances_that_change_most_Å_from_+3_to_+2": ["O1–S1 1.671 → 2.278", "Hf1–S1 3.310 → 2.924", "Hf4–S1 3.298 → 3.460", "Hf3–S1 2.627 → 2.770", "Hf5–S1 3.364 → 3.230", "Hf3–O1 2.245 → 2.119"], "columns": "atom | place at x = 0, in Å from the defect's middle | move to x = 1, in Å | moments at x = 0 and 1, in μB | Bader charges likewise", "nearest_atoms": ["Nb1 | -0.81 -1.28 0.06 | 0.00 0.01 0.06 | 0.00 0.02 | 2.79 2.81", "S1 | 0.28 0.80 0.58 | -0.05 0.05 -0.34 | 0.00 0.46 | 0.03 -0.67", "O1 | 0.20 -0.31 1.84 | -0.20 -0.25 0.20 | 0.00 0.29 | -1.24 -1.18", "O2 | 0.94 -1.99 0.23 | 0.00 -0.03 0.03 | 0.00 0.00 | -1.25 -1.26", "O3 | -1.33 -2.54 -1.31 | 0.01 0.00 0.02 | 0.00 0.00 | -1.32 -1.34", "O4 | -1.69 -2.55 1.26 | -0.04 -0.03 0.01 | 0.00 0.00 | -1.32 -1.33", "O5 | -1.55 -0.07 -1.51 | -0.06 -0.01 -0.01 | 0.00 0.02 | -1.37 -1.37", "O6 | -2.21 -0.02 1.05 | -0.05 0.00 -0.02 | 0.00 0.00 | -1.36 -1.36", "Hf1 | -0.24 1.19 -2.66 | 0.02 0.00 0.04 | 0.00 0.04 | 2.75 2.74", "Hf2 | 2.52 1.64 -0.34 | -0.01 0.01 -0.01 | 0.00 0.02 | 2.70 2.69", "O8 | 1.20 3.18 0.28 | 0.04 0.06 -0.01 | 0.00 0.01 | -1.34 -1.34", "Hf3 | -1.16 1.24 2.74 | 0.08 -0.08 -0.07 | 0.00 0.00 | 2.75 2.77", "O9 | 0.94 -0.37 -3.19 | 0.01 0.00 0.01 | 0.00 0.00 | -1.36 -1.36", "Hf4 | 1.94 -1.50 2.27 | -0.09 0.04 -0.01 | 0.00 0.01 | 2.77 2.78", "Hf5 | -2.86 1.56 -0.34 | 0.00 -0.01 -0.01 | 0.00 0.00 | 2.78 2.78"]}, "curves_in_HSE06": {"columns": "x | Q in u½Å | the cell's energy in eV above its own minimum, of Nb_Hf–S_O(+3) | of Nb_Hf–S_O(+2). Brackets mark a point that the curve leaves out, as one charge's electrons are changing their state there or before it, and a dash one that wasn't obtained.", "points": ["-0.57 | -2.16 | 2.663 | (4.704)", "-0.45 | -1.71 | 1.450 | (3.390)", "-0.32 | -1.21 | 0.635 | 2.461", "-0.21 | -0.79 | 0.240 | 1.959", "0.00 | 0.00 | 0.000 | 1.421", "0.25 | 0.95 | 0.228 | 0.894", "0.50 | 1.91 | 0.739 | 0.400", "0.75 | 2.86 | 1.363 | 0.095", "1.00 | 3.81 | 2.002 | 0.000", "1.30 | 4.95 | 2.714 | 0.115", "1.70 | 6.46 | (3.514) | 0.561", "2.13 | 8.12 | – | 1.444", "2.50 | 9.53 | – | 2.634"]}, "host_crystal": {"primitive_cell_Å": ["5.1136 0.0000 -0.0068", "0.0000 5.1816 0.0000", "-0.8647 0.0000 5.2237"], "supercell_matrix": [[-1, 2, -1], [1, 2, 1], [2, -1, -1]], "nearest_image_Å": 12.4, "means_over_directions_in_r²SCAN": {"optical_permittivity": 4.55, "static_permittivity": 17.6, "mean_longitudinal_optical_phonon_meV": 83}, "masses_of_one_band_and_valley_in_HSE06": {"electron": {"density_of_states": 1.6, "harmonic_mean": 1.3}, "hole": {"density_of_states": 3.1, "harmonic_mean": 2.7}}}, "notes_on_the_results": {"notes_with_values_in_HSE06_unless_they_name_another_method": ["In Nb_Hf–S_O(+3), S has left its site.", "At the other charge's structure Nb_Hf–S_O(+3) has a lower electronic state than the one whose values are given: by 0.07 eV in DD-r²SCAN (net spin 0 μB) and 0.06 eV in HISS (net spin 0 μB).", "In Nb_Hf–S_O(+2), S has left its site.", "Nb_Hf–S_O(+2) is never the lowest charge (a negative U), by at least 0.47 eV: +3 and +1 are equal at 1.77 eV from the valence band's edge.", "In the search for starts this pair at +3 lay above its separated parts at every Fermi level, so there it isn't bound, and would last only while they can't move.", "In HSE06 and r²SCAN the carrier moves to other atoms on the way to the conduction band, and the curves follow it. Its first orbital might give a lower barrier.", "In DD-r²SCAN and HISS the carrier changes its orbital on the defect between the minima. The curves keep to one orbital, so barriers beyond that change are less sure."]}, "run_times": ["HSE06 relaxation and search for lower electronic states in our DFT code, 3 runs (144 atoms): 30 to 48 s each on one H100.", "HSE06 in our DFT code: both charges' relaxations, the points of both curves, and the searches for lower electronic states (144 atoms): 322 s on one H100.", "HSE06 relaxation of the perfect supercell, and band edges in the primitive cell, in our DFT code (144 atoms): 19 s on one H200.", "HSE06 electron–phonon couplings with the band edges in our DFT code (144 atoms): 165 s on one H100.", "DD-r²SCAN in our DFT code: both charges' relaxations, the points of both curves, and the searches for lower electronic states (144 atoms): 397 s on one H100.", "DD-r²SCAN relaxation of the perfect supercell, and band edges in the primitive cell, in our DFT code (144 atoms): 17 s on one H200.", "HISS in our DFT code: both charges' relaxations, the points of both curves, and the searches for lower electronic states (144 atoms): 397 s on one H100.", "HISS relaxation of the perfect supercell, and band edges in the primitive cell, in our DFT code (144 atoms): 49 s on one H200.", "r²SCAN in our DFT code: both charges' relaxations, the points of both curves, and the searches for lower electronic states (144 atoms): 1,861 s on 32 vCPUs (Intel Xeon Platinum 8488C).", "r²SCAN relaxation of the perfect supercell, and band edges in the primitive cell, in our DFT code (144 atoms): 20 s on 32 vCPUs (AMD EPYC)."]}